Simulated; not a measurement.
{"formula": "Rb3Zn2VF9", "space_group": "P-3m1", "property": "orbital make-up of the electronic states", "method": {"name": "r²SCAN+U (U = 1 eV on V), with Löwdin's projections of the states", "program": "our DFT code", "known_error": "In our tests on eleven compounds of Cr to Ni, VASP's U, which acts on other orbitals than our DFT code's, gave the d states 1 to 9 points more of the valence edge, in one made the lowest empty state another band's, and moved the d states' centre up by up to 0.4 eV and the anion's p down by up to 0.6 in the five where those were compared, while another choice of orbitals often changes a share by 10 to 60% of itself."}, "notes": ["Our DFT code projects the states on free atoms' orbitals, made orthogonal by Löwdin's method, and our own script averages over energy, so counts and shares are approximate.", "A shell's centre is the mean energy of the middle 80% of its filled states, over all its element's atoms, and its marks are the means around their 10% and 90% points. Its count includes its share of the bonds, so a formally empty shell has one too.", "What a shell has below the lowest energy that is counted, as in the 2s bands of N, O and F, is left out, so its count can be short.", "In our tests against measurement (in arXiv:1505.05245 and arXiv:2007.11150), r²SCAN put the d states of Zn and Cd 1.6 to 3.2 eV too high.", "Energies are from the valence-band top, and states are counted down to −12 eV, or −17 for Rb 4p and Zn 3d. A shell may have gaps between its marks, so its centre is a mean and needn't be a level. Weight in a distant band can pull a mark far out, and the centre too.", "The U lowers the filled states of the shell that it acts on and raises the empty ones, so these figures depend on its size.", "The shares of the highest filled and the lowest empty state are means over any states that are degenerate with them. Those within 0.3 eV can differ, since a flatter band nearby can outweigh that state.", "These states are calculated without spin–orbit coupling, which would split Rb 4p.", "The remaining notes are on the crystal's structure and ground state.", "In our tests on five chlorides and bromides, the gap in r²SCAN with a U was up to 1.5 eV too narrow. We have tested no fluoride, whose gap may be several eV too narrow.", "r²SCAN+U can choose the wrong magnetic order, or give one to a crystal that really has none."], "caution": "Some of these results are doubtful; see the notes after them.", "values": {"filled_shells": {"Rb 4p": {"electrons_per_atom": 6.0, "centre_eV": -10.98, "lower_mark_eV": -11.2, "upper_mark_eV": -10.3}, "Zn 3d": {"electrons_per_atom": 10.0, "centre_eV": -6.59, "lower_mark_eV": -8.0, "upper_mark_eV": -4.6}, "V 3d": {"electrons_per_atom": 3.4, "centre_eV": -0.69, "lower_mark_eV": -6.1, "upper_mark_eV": 0.0}, "F 2p": {"electrons_per_atom": 5.8, "centre_eV": -5.73, "lower_mark_eV": -7.8, "upper_mark_eV": -4.7}}, "shares_within_0.3_eV_of_the_valence_band_top_percent": {"V 3d": 91, "F 2p": 8, "the rest": 1}, "shares_within_0.3_eV_of_the_conduction_band_bottom_percent": {"F 2p": 4, "the rest": 96}, "shares_of_the_highest_filled_state_percent": {"V 3d": 91, "F 2p": 9, "the rest": 1}, "shares_of_the_lowest_empty_state_percent": {"F 2p": 2, "the rest": 98}, "other_spins_edge_below_the_valence_band_top_eV": 3.75, "other_spins_edge_above_the_conduction_band_bottom_eV": 0.14, "top_and_bottom_have_opposite_spins": false}, "structure": {"cell": {"a": 5.844, "c": 7.159}, "sites": [["Rb", "1a", 0, 0, 0], ["Rb", "2d", "1/3", "2/3", 0.3329], ["Zn", "2d", "1/3", "2/3", 0.836], ["V", "1b", 0, 0, 0.5], ["F", "3e", 0.5, 0, 0], ["F", "6i", 0.1691, 0.8309, 0.67]], "relaxed_in": "r²SCAN+U (U = 1 eV on V)", "starting_structure": "a calculated one from the Alexandria database"}, "ground_state": {"method": "r²SCAN+U", "program": "our DFT code", "energy_above_hull_meV_per_atom": 1, "magnetic_order": "ferromagnetic", "kind_of_order_is_decided_in_this_method": false}, "notes_on_the_results": {"notes": ["The highest energy at which Rb 4p holds most of the states is −10.68 eV, and the next band begins 1.85 eV above that.", "The rest of the states lies in shells that aren't named, such as most elements' outer s, or in no orbital, as between the atoms. At the conduction-band bottom it is so large that the named shells are a poor description. Most metals' empty p shells aren't projected on, so their neighbours' counts and shares take in part of that weight.", "The remaining notes are on the crystal's structure and ground state.", "The magnetic order is undecided, since the lowest states are too close to rank with confidence.", "The gap depends on the order: in r²SCAN+U and on the same k-points, another state, with opposed spins and no net moment, has a gap that is 0.07 eV wider."]}, "run_times": {"this_property": ["Our DFT code, r²SCAN+U single point with density of states (15 atoms, 100 k-points, 968-point k-mesh for the density of states, spin-polarised): 37 s on 16 vCPUs (Intel Xeon)."]}}